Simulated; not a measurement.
{"formula": "Bi4O3(BO3)2", "space_group": "P2_1/c", "property": "the electronic and static permittivities, Born charges and optical vibrations at Γ", "method": {"name": "the dielectric response, starting from the crystal as relaxed in r²SCAN+D4", "program": "our DFT code", "run_in": "r²SCAN+D4", "as_run": ["Our DFT code calculated the response to a field by perturbation theory in r²SCAN, and the vibrations at Γ from displacements in r²SCAN+D4, for the relaxed crystal."], "by_quantity": ["birefringence: r²SCAN, of the electrons alone, at long wavelengths; in size", "electronic permittivity: r²SCAN", "refractive index: r²SCAN, of the electrons alone, at long wavelengths"], "in_general": "Perturbation theory gives the electronic permittivity and, except in most magnets, the Born charges. Where it can't take the ground state's functional, another stands in. Harmonic vibrations give the ions' part. Against measurements, r²SCAN's electronic permittivity was typically 5% off (HSE06's 2%), at worst 31% high or 66% low, and the top frequency 3%. Across 120 crystals, r²SCAN's static permittivity was typically 4% off below 20, and 21% above. Our DFT code gives the electrons' response and force constants. A repeat uses VASP. Our own scripts take slopes where runs give only forces or Berry phases, impose symmetry and sum rules, find the modes, and apply Gonze and Lee's formulas."}, "notes": ["Our DFT code calculated the response to a field by perturbation theory in r²SCAN, and the vibrations at Γ from displacements in r²SCAN+D4, for the relaxed crystal."], "structure": {"cell": {"a": 11.096, "b": 6.597, "c": 11.045, "beta": 91.02}, "sites": [["Bi", "4e", 0.0034, 0.0746, 0.1592], ["Bi", "4e", 0.1567, 0.5612, 0.0197], ["Bi", "4e", 0.306, 0.0463, 0.9917], ["Bi", "4e", 0.491, 0.0174, 0.3462], ["B", "4e", 0.2512, 0.2336, 0.7662], ["B", "4e", 0.2754, 0.7449, 0.2454], ["O", "4e", 0, 0.6022, 0.8934], ["O", "4e", 0.1167, 0.601, 0.5042], ["O", "4e", 0.1597, 0.6784, 0.2209], ["O", "4e", 0.177, 0.2295, 0.8664], ["O", "4e", 0.2122, 0.1843, 0.1584], ["O", "4e", 0.3131, 0.7084, 0.861], ["O", "4e", 0.3528, 0.7405, 0.6483], ["O", "4e", 0.3641, 0.1545, 0.7832], ["O", "4e", 0.4214, 0.1556, 0.514]], "relaxed_in": "r²SCAN+D4", "starting_structure": "a measured one from the Crystallography Open Database"}, "values": {"electronic_permittivity": "5.04 (in r²SCAN)", "static_permittivity": 40.0, "refractive_index": "2.244 (in r²SCAN)", "birefringence": "0.041 (in r²SCAN)", "lowest_optical_vibration_at_Γ_in_cm⁻¹": 41, "highest_vibration_at_Γ_without_the_longitudinal_shift_in_cm⁻¹": 1329, "highest_vibration_at_Γ_with_the_longitudinal_shift_in_cm⁻¹": 1333}, "notes_on_the_results": {"notes": ["Electronic permittivity ε∞, with the ions held: 4.93 along b, and from 5.08 to 5.11 in the plane of a and c, with a mean of 5.04. Well below the gap and above the vibrations, the mean gives a refractive index of 2.244, and the birefringence is 0.041.", "Born charges in e, as means over directions, with their range over an element's sites: Bi +4.41 to +4.76, B +2.22 to +2.24, O −2.75 to −2.36.", "Static permittivity, with the ions free and the cell held: 64.8 along b, and from 19.0 to 36.0 in the plane of a and c, with a mean of 40.0. Of the 34.9 that the ions add to the mean, 6.88 comes from the vibration at 58 cm⁻¹ (kinetic energy 78% Bi and 20% O) and 4.26 from that at 160 cm⁻¹ (53% O and 39% Bi). The lowest vibration that adds 0.1 or more is at 42 cm⁻¹ (95% Bi), and adds 0.28. The polar vibrations' mean frequency, weighted by what each adds and taken over inverse squares, is 80 cm⁻¹.", "Optical vibrations at Γ, without the longitudinal shift, run from 41 to 1329 cm⁻¹, and number 177. The lowest one's kinetic energy is 93% Bi, and the highest one's 74% B and 26% O. With the field that a long polar wave brings, the highest frequency in any direction is 1333 cm⁻¹."]}, "run_times": {"this_calculation": ["Our DFT code, r²SCAN+D4 finite-difference Γ-point phonons with their ground state (60 atoms, 12 k-points): 18 min on 16 vCPUs (AMD EPYC).", "Our DFT code, r²SCAN DFPT permittivity and Born charges with their ground state (60 atoms, 12 k-points, further k-points of its own for the field's response): 59 s on 16 vCPUs (AMD EPYC).", "Together these used 5.0 vCPU-hours."]}}